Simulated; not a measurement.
{"formula": "C4H6O2S4", "space_group": "P-1", "property": "electric field gradients and quadrupole couplings", "method": {"name": "r²SCAN+rVV10", "program": "dft", "known_error": "In our tests on 74 crystals, 83 quadrupole couplings of various elements lay typically 10% from the measured ones, and within 25% four times in five, though small ones can be far off."}, "notes": ["The gradients are for atoms at rest. Vzz is the tensor's principal value of largest size. A coupling is the size of eQVzz/h, for the isotope's tabulated quadrupole moment Q (Stone, IAEA, INDC(NDS)-0833, 2021). A site's number counts its element's sites in the structure's order.", "Our tests had no ²H. Where water or a CH₃, NH₃ or NH₄ group turns, a measured coupling is an average, and can be far smaller.", "The remaining notes are on the crystal's structure and ground state.", "In a crystal of molecules, the gap in r²SCAN+rVV10 was typically 35 to 45% narrower than by G₀W₀ in our tests."], "caution": "Some of these results are doubtful; see the notes after them.", "values": {"sites": {"C1": {"Vzz_1e21_V_per_m2": 2.77, "asymmetry": 0.74}, "C2": {"Vzz_1e21_V_per_m2": 3.1, "asymmetry": 0.07}, "C3": {"Vzz_1e21_V_per_m2": 3.14, "asymmetry": 0.06}, "C4": {"Vzz_1e21_V_per_m2": 2.75, "asymmetry": 0.78}, "H1": {"Vzz_1e21_V_per_m2": 2.73, "asymmetry": 0.04, "isotope": "2H", "quadrupole_coupling_size_MHz": 0.188, "highest_NQR_line_MHz": 0.143}, "H2": {"Vzz_1e21_V_per_m2": 2.78, "asymmetry": 0.04, "isotope": "2H", "quadrupole_coupling_size_MHz": 0.192, "highest_NQR_line_MHz": 0.146}, "H3": {"Vzz_1e21_V_per_m2": 2.78, "asymmetry": 0.04, "isotope": "2H", "quadrupole_coupling_size_MHz": 0.192, "highest_NQR_line_MHz": 0.146}, "H4": {"Vzz_1e21_V_per_m2": 2.74, "asymmetry": 0.04, "isotope": "2H", "quadrupole_coupling_size_MHz": 0.19, "highest_NQR_line_MHz": 0.144}, "H5": {"Vzz_1e21_V_per_m2": 2.79, "asymmetry": 0.06, "isotope": "2H", "quadrupole_coupling_size_MHz": 0.193, "highest_NQR_line_MHz": 0.148}, "H6": {"Vzz_1e21_V_per_m2": 2.78, "asymmetry": 0.06, "isotope": "2H", "quadrupole_coupling_size_MHz": 0.192, "highest_NQR_line_MHz": 0.147}, "O1": {"Vzz_1e21_V_per_m2": -12.6, "asymmetry": 0.11, "Vzz_axis": "at 89° to its shortest bond (to C)", "isotope": "17O", "quadrupole_coupling_size_MHz": 7.82, "highest_NQR_line_MHz": 2.34}, "O2": {"Vzz_1e21_V_per_m2": -12.6, "asymmetry": 0.08, "Vzz_axis": "at 89° to its shortest bond (to C)", "isotope": "17O", "quadrupole_coupling_size_MHz": 7.79, "highest_NQR_line_MHz": 2.33}, "S1": {"Vzz_1e21_V_per_m2": -23.5, "asymmetry": 0.89, "isotope": "33S", "quadrupole_coupling_size_MHz": 39.4, "highest_NQR_line_MHz": 22.2}, "S2": {"Vzz_1e21_V_per_m2": -23.5, "asymmetry": 0.89, "isotope": "33S", "quadrupole_coupling_size_MHz": 39.4, "highest_NQR_line_MHz": 22.2}, "S3": {"Vzz_1e21_V_per_m2": 18.9, "asymmetry": 0.95, "isotope": "33S", "quadrupole_coupling_size_MHz": 31.6, "highest_NQR_line_MHz": 18.0}, "S4": {"Vzz_1e21_V_per_m2": 18.8, "asymmetry": 0.97, "isotope": "33S", "quadrupole_coupling_size_MHz": 31.6, "highest_NQR_line_MHz": 18.1}}}, "structure": {"cell": {"a": 5.252, "b": 8.639, "c": 9.753, "alpha": 110.97, "beta": 92.48, "gamma": 100.9}, "sites": [["C", "2i", 0.0253, 0.1742, 0.2562], ["C", "2i", 0.2258, 0.5911, 0.7654], ["C", "2i", 0.3559, 0.7237, 0.4321], ["C", "2i", 0.4402, 0.2621, 0.8114], ["H", "2i", 0.0645, 0.5346, 0.8112], ["H", "2i", 0.1956, 0.5389, 0.6449], ["H", "2i", 0.1826, 0.7578, 0.3961], ["H", "2i", 0.338, 0.5867, 0.3858], ["H", "2i", 0.4089, 0.5705, 0.8047], ["H", "2i", 0.3872, 0.7701, 0.5524], ["O", "2i", 0.186, 0.2952, 0.3397], ["O", "2i", 0.3607, 0.6362, 0.1238], ["S", "2i", 0.0958, 0.9684, 0.2219], ["S", "2i", 0.2042, 0.2043, 0.9235], ["S", "2i", 0.2648, 0.8188, 0.8344], ["S", "2i", 0.357, 0.1697, 0.6191]], "relaxed_in": "r²SCAN+rVV10", "starting_structure": "a measured one from the Crystallography Open Database"}, "ground_state": {"method": "r²SCAN+rVV10", "program": "dft", "energy_above_hull_meV_per_atom": 158, "magnetic_order": "none"}, "notes_on_the_results": {"notes": ["By Löwdin's projections, O1's p orbital along the axis of Vzz holds 1.75 electrons, and the two across it 1.47 each on average; O2's p orbital along the axis of Vzz holds 1.75 electrons, and the two across it 1.47 each on average. These counts move charge from anions to cations, so they compare only between sites with like neighbours, and to about 0.03 electron. In our tests such counts followed large changes of a gradient, but not always those of about 10%.", "Where the asymmetry is near 1, Vzz's sign and axis say little."]}, "run_times": {"this_property": ["r²SCAN+rVV10 single point with electric field gradients (32 atoms, 96 k-points): 15 s on 16 vCPUs (AMD EPYC).", "r²SCAN+rVV10 single point (32 atoms, 96 k-points): 24 s on 16 vCPUs (AMD EPYC).", "Together these used 10 vCPU-minutes."]}}